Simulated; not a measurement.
{"formula": "C14H20N2S2", "space_group": "P-1", "property": "band gap", "method": {"name": "HSE06, without phonons or spin–orbit coupling, but for the values that name the coupling", "program": "dft", "known_error": "In our tests on crystals of molecules or rare-gas atoms, HSE06's gap was 2 to 4.6 eV narrower than our G₀W₀'s and 3.8 narrower than one measured band gap, though 0.3 above one edge of absorption."}, "notes": ["HSE06's band edges were sought on its k-mesh, at points where the ground state's bands lie at or near their edges, and where its own levels pointed to a narrower gap. So a place that symmetry doesn't fix is usually taken from those bands, and is only rough.", "Coordinates of k are in the reciprocal axes of the conventional cell."], "structure": {"cell": {"a": 7.429, "b": 9.751, "c": 10.828, "alpha": 67.61, "beta": 71.03, "gamma": 75.79}, "sites": [["C", "2i", -0.0008, 0.1414, 0.3154], ["C", "2i", 0.0649, 0.2718, 0.4525], ["C", "2i", 0.1744, 0.3283, 0.9098], ["C", "2i", 0.1883, 0.4767, 0.8279], ["C", "2i", 0.2192, 0.2169, 0.8496], ["C", "2i", 0.2483, 0.5156, 0.684], ["C", "2i", 0.252, 0.6777, 0.5955], ["C", "2i", 0.2757, 0.5347, 0.2377], ["C", "2i", 0.2814, 0.2546, 0.7066], ["C", "2i", 0.2954, 0.4034, 0.6243], ["C", "2i", 0.3187, 0.8004, 0.077], ["C", "2i", 0.3137, 0.3724, 0.2427], ["C", "2i", 0.3413, 0.6371, 0.0892], ["C", "2i", 0.3416, 0.1118, 0.3881], ["H", "2i", 0.0083, 0.3851, 0.4556], ["H", "2i", 0.0451, 0.1938, 0.5587], ["H", "2i", 0.1227, 0.5692, 0.2788], ["H", "2i", 0.1273, 0.2977, 1.0215], ["H", "2i", 0.1522, 0.5638, 0.8748], ["H", "2i", 0.168, 0.8456, 0.1106], ["H", "2i", 0.204, 0.102, 0.9145], ["H", "2i", 0.2382, 0.3613, 0.1753], ["H", "2i", 0.2603, 0.6259, 0.0258], ["H", "2i", 0.3062, 0.6886, 0.4859], ["H", "2i", 0.3153, 0.169, 0.6584], ["H", "2i", 0.3154, 0.038, 0.4954], ["H", "2i", 0.342, 0.7309, 0.6208], ["H", "2i", 0.3406, 0.432, 0.5127], ["H", "2i", 0.3549, 0.5483, 0.3009], ["H", "2i", 0.3763, 0.8686, 0.9701], ["H", "2i", 0.3975, 0.8139, 0.1401], ["H", "2i", 0.4673, 0.3425, 0.1997], ["H", "2i", 0.4925, 0.5986, 0.0475], ["H", "2i", 0.4951, 0.1022, 0.3367], ["N", "2i", 0.0576, 0.762, 0.6146], ["N", "2i", 0.2646, 0.263, 0.3823], ["S", "2i", 0.1338, 0.8934, 0.7665], ["S", "2i", 0.2307, 0.0422, 0.2952]], "relaxed_in": "r²SCAN+rVV10", "starting_structure": "a measured one from the Crystallography Open Database"}, "values": {"band_gap_eV": 4.07, "gap_type": "indirect", "valence_top_at": "zone-boundary point k = (0.5, 0, 0)", "conduction_bottom_at": "zone-boundary point k = (0, 0.5, 0.5)", "least_direct_gap_eV": 4.19, "least_direct_gap_at": "near k = (0.51, 0.07, 0.36)", "band_gap_with_spin_orbit_eV": 4.07}, "ground_state": {"method": "r²SCAN+rVV10", "program": "dft", "energy_above_hull_meV_per_atom": 142, "band_gap_eV": 3.21, "magnetic_order": "none"}, "notes_on_the_results": {"notes": ["Spin–orbit coupling doesn't change the gap in r²SCAN on this structure, and so is taken not to change HSE06's.", "The remaining notes are on the crystal's structure and ground state.", "Its volume ends 7% smaller than in the measured structure from which it began. The calculation leaves out thermal and zero-point expansion."]}, "run_times": {"this_property": ["HSE06 single point with band energies (76 atoms, 12 k-points, bands at 7 k-points): 25 s on 32 vCPUs (AMD EPYC).", "r²SCAN single point, 2 runs (76 atoms): 13 s (18 k-points) and 30 s (72 k-points) on 16 vCPUs (Intel Xeon).", "r²SCAN single point with band energies, 3 runs (76 atoms, 18 k-points): from 16 s (bands at 38 k-points) to 37 s (bands at 77 k-points) on 16 vCPUs, summing to 80 s.", "r²SCAN+SOC single point with band energies (76 atoms, 18 k-points, with a search for the band edges over many further k-points): 74 s on 16 vCPUs (Intel Xeon).", "Together these used 66 vCPU-minutes.", "Of these, the runs added for a study of the band edges with spin–orbit coupling (methods run: r²SCAN, r²SCAN+SOC) used 53 vCPU-minutes.", "A calculation may also rest on runs that weren't added for it."]}}